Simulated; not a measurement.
{"formula": "La6AgAu3", "space_group": "P2_1/m", "property": "Bader charges", "method": {"name": "r²SCAN, with Bader's analysis of the density", "program": "our DFT code", "known_error": "In our tests on over 100 crystals, our DFT code's and VASP's mean charges of an element differed by 0.01 e in the median, and by about 0.3 e at most, in perchlorates, where our DFT code's match a calculation with all the electrons."}, "notes": ["Sites are numbered by element in the order of the structure's list, and are given only where an element's atoms differ by 0.05 e or more.", "A Bader charge is not an oxidation state: in a salt it's usually smaller, and in an alloy it also counts how the atoms share the space.", "Our own script averages the atoms' charges, and gives any maximum of the density on a bond between two like atoms of a non-metal or metalloid to those atoms.", "Electrons between the atoms, as in an electride, count as an atom's unless the density has a maximum there.", "The values leave out spin–orbit coupling."], "values": {"mean_charges_e": {"La": 1.18, "Ag": -1.66, "Au": -1.81}, "charges_of_unlike_sites_e": {"La1": 1.25, "La2": 1.19, "La3": 1.3, "La4": 1.13, "La5": 0.88, "La6": 1.34, "Au1": -1.66, "Au2": -2.18, "Au3": -1.58}, "mean_basin_volumes_Å3": {"La": 26.4, "Ag": 35.8, "Au": 34.0}}, "structure": {"cell": {"a": 9.503, "b": 5.162, "c": 12.543, "beta": 105.79}, "sites": [["La", "2e", 0.0428, 0.25, 0.1075], ["La", "2e", 0.1443, 0.25, 0.7323], ["La", "2e", 0.3825, 0.25, 0.3661], ["La", "2e", 0.6298, 0.25, 0.8791], ["La", "2e", 0.6267, 0.25, 0.1419], ["La", "2e", 0.8086, 0.25, 0.4854], ["Ag", "2e", 0.4131, 0.25, 0.6354], ["Au", "2e", 0.0418, 0.25, 0.3573], ["Au", "2e", 0.2891, 0.25, 0.9818], ["Au", "2e", 0.8264, 0.25, 0.7351]], "relaxed_in": "r²SCAN", "starting_structure": "a calculated one from the Alexandria database"}, "ground_state": {"method": "r²SCAN", "program": "our DFT code", "energy_above_hull_meV_per_atom": 38, "magnetic_order": "none"}, "run_times": {"this_property": ["Our DFT code, r²SCAN single point with Bader charges (20 atoms, 150 k-points): 81 s on 16 vCPUs (Intel Xeon)."]}}